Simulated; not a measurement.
{"formula": "La2PtAgGe4", "space_group": "Amm2", "property": "plasma frequency and Fermi velocity", "method": {"name": "r²SCAN", "program": "The DFT code and BoltzTraP2 26.3.1", "known_error": "In our tests on 28 metals, its plasma frequencies missed the measured ones by 13% in the median and were mostly too high, most of all in the magnets Fe and FeSn, at 1.7 and 2.6 times the measured."}, "notes": ["BoltzTraP2 interpolated the bands from 1368 irreducible k-points. The sums over the Fermi surface are at 300 K, without spin–orbit coupling. The plasma frequency is Drude's, unscreened. All electrons are taken to have one mean free path λ, which isn't calculated. Correlations that make electrons heavier are left out."], "values": {"plasma_frequency_eV": 3.18, "rms_fermi_velocity_1e5_m_per_s": 5.0, "resistivity_times_mean_free_path_1e-16_ohm_m2": 27.0, "lowest_plasma_frequency_eV": 2.54, "highest_plasma_frequency_eV": 3.76, "resistivity_times_mean_free_path_along_best_axis_1e-16_ohm_m2": 21.4, "resistivity_times_mean_free_path_along_worst_axis_1e-16_ohm_m2": 33.2}, "structure": {"cell": {"a": 4.437, "b": 4.456, "c": 17.615}, "sites": [["La", "2a", 0, 0, 0], ["La", "2b", 0.5, 0, 0.2137], ["Pt", "2a", 0, 0, 0.7893], ["Ag", "2b", 0.5, 0, 0.4376], ["Ge", "2a", 0, 0, 0.3558], ["Ge", "2a", 0, 0, 0.649], ["Ge", "2b", 0.5, 0, 0.5794], ["Ge", "2b", 0.5, 0, 0.8569]], "relaxed_in": "r²SCAN", "starting_structure": "a calculated one from the Open Quantum Materials Database"}, "ground_state": {"method": "r²SCAN", "program": "dft", "energy_above_hull_meV_per_atom": 37, "magnetic_order": "none"}, "notes_on_the_results": {"notes": ["The plasma frequency is 3.76 eV along b, 3.12 along a and 2.54 along c, with a root mean square of 3.18. On their own k-mesh, these sums have 0.34 states per eV and atom at the Fermi level.", "The resistivity times λ is 21.4 × 10⁻¹⁶ Ω m² along b, 29.3 along a and 33.2 along c, with a harmonic mean of 27.0."]}, "run_times": {"this_property": ["r²SCAN single point with band energies (8 atoms, 280 k-points, bands at 88 k-points): 45 s on 4 vCPUs (Intel Xeon).", "r²SCAN single point with band energies, 6 runs (8 atoms, 280 k-points): from 14 s (bands at 320 k-points) to 81 s (bands at 1,368 k-points) on 16 vCPUs, summing to 3.7 min.", "BoltzTraP2, band interpolation and Boltzmann transport, 4 runs (8 atoms, 5 bands): from 4 s (88 irreducible k-points) to 10 s (1,368 irreducible k-points) on 4 vCPUs (AMD EPYC), summing to 22 s.", "Together these used 64 vCPU-minutes."]}}